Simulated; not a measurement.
{"formula": "YSnTe", "space_group": "P4/nmm", "property": "optical response and colour of a metal", "method": {"name": "r²SCAN+rVV10", "program": "dft", "known_error": "In our tests on 21 metals, its reflectance near 633 nm missed the measured one by 4 percentage points in the median, but by 19 to 28 in copper, TiN and AuAl₂, and in an earlier test by 38 in VN."}, "notes": ["The spectrum is that of independent particles, without local fields or spin–orbit coupling. The free electrons' damping isn't calculated, but taken as 0.1 eV. The transitions between bands are smeared by 0.1 eV, and their lifetimes, which would smooth peaks and dips, are left out.", "The lowest plasmon is taken as the first energy at which ε₁ rises through zero with an ε₂ under 2, or under 5 if that zero is sharp. The strongest peak of energy loss can lie far higher. Over 8 eV ε₁ often grazes zero, so the plasmon can be many eV wide, and another zero could have counted. Its energy hasn't been tested against measurement."], "values": {"unscreened_plasma_energy_of_free_electrons_eV": 4.86, "least_unscreened_plasma_energy_over_polarisations_eV": 1.84, "polarisation_of_plasmon_and_onset": "across c", "lowest_plasmon_eV": 15.41, "interband_onset_eV": null, "reflectance_percent": {"450 nm": 36, "550 nm": 31, "633 nm": 49, "650 nm": 50}, "permittivity_at_633_nm": {"ε1": 0.64, "ε2": 5.9}, "dip_in_reflectance": {"wavelength_nm": 520, "reflectance_percent": 28}, "interband_ε2": {"0.5 eV": 22, "0.75 eV": 15, "1 eV": 8.3, "1.25 eV": 10, "1.5 eV": 12, "2 eV": 5.2, "3 eV": 12, "5 eV": 13}, "colour_CIELAB": {"L*": 66, "a*": 17, "b*": -1, "C*": 17}, "sunlight_absorbed_by_an_opaque_piece_percent": 50, "daylight_through_a_10_nm_film_percent": 52, "width_of_hyperbolic_range_eV": 0.3, "absorption_of_a_small_sphere_in_water_um2_per_um3": {"400 to 700 nm": 17, "700 to 1350 nm": 6.5}, "mean_interband_ε2_from_800_to_2500_nm": 13}, "structure": {"origin_choice": 2, "cell": {"a": 4.193, "c": 9.513}, "sites": [["Y", "2c", 0.25, 0.25, 0.2792], ["Sn", "2a", 0.75, 0.25, 0], ["Te", "2c", 0.25, 0.25, 0.6222]], "relaxed_in": "r²SCAN+rVV10", "starting_structure": "a calculated one from the Alexandria database"}, "ground_state": {"method": "r²SCAN+rVV10", "program": "dft", "energy_above_hull_meV_per_atom": 22, "magnetic_order": "none"}, "notes_on_the_results": {"notes": ["A reflectance is a flat surface's at normal incidence, and the colour is that of its mirror reflection in daylight. They and ε are means over polarisations. The film is free-standing, and the sunlight is AM1.5G. The sphere is far smaller than the wavelength, and a value for a range is a mean over photon energy. The dip is the lowest clear local minimum from 390 to 750 nm, and its place is only rough.", "The crystal is so anisotropic that the film is calculated from the whole tensor of ε, and not from its mean. The film's value is the daylight that passes through flat grains which are much wider than the wavelength, averaged over all their orientations, for unpolarised light that falls face on. A single crystal 10 nm thick would pass 49 to 59%, depending on its orientation. A film whose grains are far smaller than its thickness would pass 53%, by Bruggeman's effective medium. We haven't tested either model of the grains against a measured film, and grains of a size between them can give a value outside both.", "The free electrons' plasma energy is 4.86 eV (5.8 across c and 1.8 along c). The plasmon is given for light polarised across c, where the crystal conducts best. That polarisation's ε₁ first rises through zero at 2.23 eV, but with an ε₂ of 4.6 that is too damped to count as a plasmon. With such a loss a zero counts only if its width is under a fifth of its energy, and this one's width is 0.52 eV. The lowest zero that is sharp, or has little loss, is the plasmon at 15.41 eV.", "Up to 8 eV, the mean ε₂ of the transitions between bands has local peaks of 14 at 1.4 eV, 18 at 3.3 eV and 14 at 5.0 eV. For light polarised across c, the ε₂ of the transitions between bands is already over 1 at 0.3 eV, the lowest energy that is looked at, so no onset is given. A clear window, in which it stays under 1 just above the plasmon, is looked for only where the plasmon lies under 5 eV.", "At 633 nm, by axis, ε is −5.1 + 6.6i across c and 12 + 4.5i along c. Depending on the polarisation, it reflects 57% across c and 33% along c, a contrast of 25 points by the unrounded values.", "Between 0.5 and 5 eV, a small sphere of it in water absorbs with its most prominent peak at 2.10 eV, where its cross-section for each volume is 29 μm² per μm³ and ε is −2.5 + 5.1i for the polarisation that absorbs most. By 5 eV that cross-section has risen further, to 40. The sphere's plasmon needs ε₁ near −3.5 and a small ε₂.", "From 0.86 eV to 1.16 eV the crystal is hyperbolic: ε₁ is negative for one polarisation and positive for another, and in both larger in size than ε₂. The loss matters least at 1.09 eV, where ε is −17 + 11i across c and 8.2 + 5.3i along c. Its lower end is set by the positive ε₁, and just beyond it ε is 4.9 + 5.0i along c. Its upper end is set by the negative ε₁, and just beyond it ε is −11 + 11i across c."]}, "run_times": {"this_property": ["r²SCAN+rVV10 single point with independent-particle optics (6 atoms, 384 k-points, 192-point k-mesh for the optics, 98 bands, k·p interpolation between the k-points): 44 s on 4 vCPUs (AMD EPYC)."]}}